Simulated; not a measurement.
{"formula": "AgCo2GaF8", "space_group": "C2/m", "property": "electric field gradients and quadrupole couplings", "method": {"name": "r²SCAN+U (U = 2.3 eV on Co)", "program": "dft", "known_error": "In our tests on 74 crystals, none a known magnet or with a U, 83 quadrupole couplings lay typically 10% from the measured ones, but small ones can be far off, and in four salts with nearly degenerate d orbitals Fe's Mössbauer splittings were mostly 1.6 to 3 times too large."}, "notes": ["The gradients are for atoms at rest. Vzz is the tensor's principal value of largest size. A coupling is the size of eQVzz/h, for the isotope's tabulated quadrupole moment Q (Stone, IAEA, INDC(NDS)-0833, 2021). A site's number counts its element's sites in the structure's order.", "The gradients are those of the magnetic state, whose order, uneven filling of the orbitals or slight distortion can give a site a gradient or an asymmetry that the structure's symmetry forbids. Where it makes a site's atoms differ, the largest is given. An NQR line leaves out the hyperfine field of that order, which would split it.", "The remaining notes are on the crystal's structure and ground state.", "In our tests on five chlorides and bromides, the gap in r²SCAN with a U was up to 1.5 eV too narrow. We have tested no fluoride, whose gap may be several eV too narrow.", "r²SCAN+U can choose the wrong magnetic order, or give one to a crystal that really has none.", "With a U, an order of the d orbitals can distort a crystal far more than it really does."], "caution": "Some of these results are doubtful; see the notes after them.", "structure": {"cell": {"a": 6.673, "b": 6.845, "c": 6.606, "beta": 90.35}, "sites": [["Ag", "2a", 0, 0, 0], ["Co", "4i", 0.4992, 0, 0.2511], ["Ga", "2c", 0, 0, 0.5], ["F", "4g", 0, 0.3266, 0], ["F", "4h", 0, 0.2864, 0.5], ["F", "4i", 0.2021, 0, 0.6989], ["F", "4i", 0.2027, 0, 0.3039]], "relaxed_in": "r²SCAN+U (U = 2.3 eV on Co)", "starting_structure": "a calculated one from the Alexandria database"}, "values": {"sites": {"Ag": {"Vzz_1e21_V_per_m2": 8.66, "asymmetry": 0.87}, "Co": {"Vzz_1e21_V_per_m2": 8.19, "asymmetry": 0.4, "isotope": "59Co", "quadrupole_coupling_size_MHz": 83.1, "highest_NQR_line_MHz": 17.5}, "Ga": {"Vzz_1e21_V_per_m2": 3.41, "asymmetry": 0.75, "Vzz_axis": "along b (towards a neighbouring F)", "isotope": "69Ga", "quadrupole_coupling_size_MHz": 14.1, "highest_NQR_line_MHz": 7.69}, "F1": {"Vzz_1e21_V_per_m2": -6.38, "asymmetry": 0.89}, "F2": {"Vzz_1e21_V_per_m2": -9.68, "asymmetry": 0.94}, "F3": {"Vzz_1e21_V_per_m2": 11.8, "asymmetry": 0.45}, "F4": {"Vzz_1e21_V_per_m2": 12.0, "asymmetry": 0.4}}}, "ground_state": {"method": "r²SCAN+U", "program": "dft", "energy_above_hull_meV_per_atom": 75, "magnetic_order": "antiferromagnetic"}, "notes_on_the_results": {"notes": ["By Löwdin's projections, Ga's p orbital along the axis of Vzz holds 0.37 electrons, and the two across it 0.37 each on average. These counts move charge from anions to cations, so they compare only between sites with like neighbours, and to about 0.03 electron. In our tests an imbalance of under 0.2 electron followed the gradient poorly.", "Where the asymmetry is near 1, Vzz's sign and axis say little.", "The remaining notes are on the crystal's structure and ground state.", "The crystal's structure is within 0.1 Å of space group Cmmm.", "The crystal's relaxation began in space group Cmmm with 12 atoms in the primitive cell, and didn't keep that symmetry.", "The electrons with a U may settle in several states, and this is the lowest that a search found in this cell."]}, "run_times": {"this_property": ["r²SCAN+U single point with electric field gradients (12 atoms, 256 k-points, spin-polarised): 43 s on 16 vCPUs (AMD EPYC).", "r²SCAN+U single point (12 atoms, 256 k-points, spin-polarised): 42 s on 16 vCPUs (Intel Xeon).", "Together these used 23 vCPU-minutes."]}}